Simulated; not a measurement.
{"formula": "La7Ni2S2", "space_group": "Imm2", "property": "relaxed structure and formation energy", "method": {"name": "r²SCAN", "program": "dft", "known_error": "On alloys and other crystals with few anions or none in our tests, it missed measured formation enthalpies by 0.05 eV per atom and volumes by 1.5% on average. Its competing phases and elements may have used any of our builds. Put on one zero, their energies agreed within 0.13 meV per atom in nine of ten, but about one magnetic run in fifty ended in another state."}, "notes": ["In our tests the cohesive energies of 22 transition metals missed by 0.4 eV per atom on average, and a compound carries its elements' errors in proportion.", "The states at the Fermi level are averaged over about 0.1 eV.", "A label such as La1 counts that element's sites, in the structure's order.", "Our list of phases has no other structure of this formula, so none was compared."], "values": {"formation_energy_eV_per_atom": -0.881, "energy_above_hull_meV_per_atom": 126, "cohesive_energy_eV_per_atom": 4.77, "band_gap_eV": 0.0, "states_at_fermi_level_per_eV_per_atom": 0.59, "unenhanced_sommerfeld_coefficient_mJ_per_K2_per_mol_of_atoms": 1.4, "density_g_per_cm3": 6.35, "volume_Å3_per_atom": 27.43, "magnetic_order": "antiferromagnetic", "kind_of_order_is_decided_in_this_method": true, "net_moment_μB_per_formula_unit": 0.0, "dimensions_of_bonding": 3, "is_polar": true, "nearest_neighbours_Å": {"La–Ni": 2.81, "La–S": 2.99}, "neighbours": {"La1": "3 S (2 at 3.05 and 1 at 3.08 Å) and 10 La (4 at 3.70, 4 at 3.87 and 2 at 3.95 Å)", "La2": "2 Ni at 2.97 Å, 3 S (2 at 3.11 and 1 at 3.20 Å) and 8 La at 3.65 to 3.95 Å", "La3": "3 Ni (2 at 2.81 and 1 at 3.21 Å, the nearest two 90° apart), 1 S at 3.30 Å and 10 La at 3.54 to 3.95 Å", "La4": "2 S at 2.99 Å, 3 Ni (2 at 3.14 and 1 at 3.62 Å) and 9 La at 3.54 to 3.95 Å", "Ni": "8 La (7 at 2.81 to 3.21 and 1 at 3.62 Å)", "S1": "7 La (4 at 2.99, 1 at 3.08 and 2 at 3.20 Å)", "S2": "8 La (2 at 3.05, 4 at 3.11 and 2 at 3.30 Å)"}, "shortest_distances_of_other_pairs_Å": {"Ni–Ni": 3.95}, "lowest_mixture_of_other_formulas": [{"formula": "La7Ni3", "space_group": "P6_3mc", "share_of_atoms": 0.455, "formation_energy_eV_per_atom": null, "structure_is_from": "the Materials Project"}, {"formula": "LaS", "space_group": "Fm-3m", "share_of_atoms": 0.364, "formation_energy_eV_per_atom": -2.435, "structure_is_from": "the Materials Project"}, {"formula": "La3Ni", "space_group": "Pnma", "share_of_atoms": 0.182, "formation_energy_eV_per_atom": null, "structure_is_from": "the Materials Project"}], "energy_above_that_mixture_meV_per_atom": 126}, "structure": {"cell": {"a": 3.952, "b": 15.971, "c": 9.558}, "sites": [["La", "2a", 0, 0, 0], ["La", "4d", 0, 0.1152, 0.4042], ["La", "4d", 0, 0.3129, 0.5967], ["La", "4d", 0, 0.3643, 0.2363], ["Ni", "4d", 0, 0.2458, 0.9129], ["S", "2a", 0, 0, 0.6779], ["S", "2b", 0, 0.5, 0.7424]], "relaxed_in": "r²SCAN", "before_relaxation": {"source": "a guess, made by putting other elements into a structure that a learned potential had relaxed, and scaling its cell", "space_group": "Imm2", "cell": {"a": 3.914, "b": 15.804, "c": 9.686}, "sites": [["La", "2a", 0, 0, 0], ["La", "4d", 0, 0.1326, 0.4174], ["La", "4d", 0, 0.3163, 0.615], ["La", "4d", 0, 0.3523, 0.2651], ["Ni", "4d", 0, 0.2375, 0.9244], ["S", "2a", 0, 0, 0.6663], ["S", "2b", 0, 0.5, 0.7646]]}}, "notes_on_the_results": {"notes": ["DFT reaches this structure both by itself and after a learned potential has taken the relaxation's first steps. No distortion of lower symmetry was looked for, except any that an order of spins or orbitals brings, so the crystal may be unstable against one.", "The hull is built from a list of measured and predicted phases of these elements, in the same method. Most of those were relaxed by a learned potential and then loosely by DFT, which in a few left the potential's cell as it was. Unlike the crystal, the competing phases and elements weren't searched for opposed orders of spins that no one atom holds, which could lower some of them.", "Through its 1 to 3 S, each La shares a face with 0 to 1 La, edges with 0 to 2 La, and corners with 7 to 16 La (La–S–La 71 to 158°). That count leaves out Ni.", "The formation energy is relative to double hcp La, ferromagnetic fcc Ni and orthorhombic S₈.", "Each spin is spread over several atoms or lies between them. The spin density's absolute value adds up to 3.64 μB per formula unit, and the moments within atomic spheres, without their signs, to 0.62. The state that counts as parallel spins has a net moment of 0.34 μB per formula unit, though part of that state's own spin density is opposed, so that its absolute value adds up to 2.44. DFT often gives a metal weak moments that the real one lacks, so this one's may not be real."]}, "run_times": {"relaxation_and_ground_state": ["The learned potential PET-OMat, first guess at the structure, which DFT may not use (11 atoms): 9 s on 4 vCPUs (AMD EPYC).", "r²SCAN single point, 5 runs (11 atoms): from 27 s (135 k-points, light settings) to 2.2 min (40 k-points, spin-polarised) on 4 vCPUs (AMD EPYC), summing to 7.3 min.", "r²SCAN single point, 7 runs: from 15 s (11 atoms, 320 k-points) to 2.4 min (22 atoms, 80 k-points, spin-polarised, light settings) on 16 vCPUs, summing to 9.0 min.", "r²SCAN relaxation, 3 runs (11 atoms): from 13 s (144 k-points, 5 steps) to 88 s (144 k-points, spin-polarised, 6 steps) on 16 vCPUs (AMD EPYC), summing to 3.1 min.", "r²SCAN single point, 11 runs (spin-polarised, light settings): from 1.9 min (11 atoms, 80 k-points) to 13 min (22 atoms, 48 k-points) on 4 vCPUs (Intel Xeon), summing to 60 min.", "r²SCAN single point, 3 runs (22 atoms, 160 k-points, spin-polarised): 4.3 to 25 min each on 16 vCPUs (Intel Xeon), summing to 38 min.", "r²SCAN single point, 2 runs (22 atoms, 160 k-points, spin-polarised): 2.7 to 2.9 h each on 4 vCPUs (Intel Xeon).", "r²SCAN relaxation (22 atoms, 72 k-points, spin-polarised, 6 steps): 3.0 min on 16 vCPUs (Intel Xeon).", "r²SCAN single point with band energies (22 atoms, 160 k-points, bands at 102 k-points, spin-polarised): 12 min on 16 vCPUs (Intel Xeon).", "Together these used 44 vCPU-hours."]}}